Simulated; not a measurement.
{"formula": "Ca3Pd4Si4", "space_group": "I-43m", "property": "optical response and colour of a metal", "method": {"name": "r²SCAN", "program": "dft", "known_error": "In our tests on 21 metals, its reflectance near 633 nm missed the measured one by 4 percentage points in the median, but by 19 to 28 in copper, TiN and AuAl₂, and in an earlier test by 38 in VN."}, "notes": ["The spectrum is that of independent particles, without local fields or spin–orbit coupling. The free electrons' damping isn't calculated, but taken as 0.1 eV. The transitions between bands are smeared by 0.1 eV, and their lifetimes, which would smooth peaks and dips, are left out.", "A reflectance is a flat surface's at normal incidence, and the colour is that of its mirror reflection in daylight. They and ε are means over polarisations. The film is free-standing and has that mean ε, and the sunlight is AM1.5G. The sphere is far smaller than the wavelength, and a value for a range is a mean over photon energy.", "The lowest plasmon is taken as the first energy at which ε₁ rises through zero with an ε₂ under 2, or under 5 if that zero is sharp. The strongest peak of energy loss can lie far higher. Over 8 eV ε₁ often grazes zero, so the plasmon can be many eV wide, and another zero could have counted. Its energy hasn't been tested against measurement."], "structure": {"cell": {"a": 7.536}, "sites": [["Ca", "6b", 0, 0.5, 0.5], ["Pd", "8c", 0.1422, 0.1422, 0.1422], ["Si", "8c", 0.3181, 0.3181, 0.3181]], "relaxed_in": "r²SCAN", "starting_structure": "a calculated one from the Alexandria database"}, "values": {"unscreened_plasma_energy_of_free_electrons_eV": 3.76, "lowest_plasmon_eV": 13.99, "interband_onset_eV": null, "reflectance_percent": {"450 nm": 41, "550 nm": 54, "633 nm": 55, "650 nm": 55}, "permittivity_at_633_nm": {"ε1": -2.9, "ε2": 17}, "interband_ε2": {"0.5 eV": 49, "0.75 eV": 30, "1 eV": 18, "1.25 eV": 15, "1.5 eV": 17, "2 eV": 16, "3 eV": 9.3, "5 eV": 6.0}, "plasmonic_quality_−ε1/ε2_at_633_nm": 0.17, "colour_CIELAB": {"L*": 78, "a*": -4, "b*": 12, "C*": 12}, "sunlight_absorbed_by_an_opaque_piece_percent": 45, "daylight_through_a_10_nm_film_percent": 31, "absorption_of_a_small_sphere_in_water_um2_per_um3": {"400 to 700 nm": 23, "700 to 1350 nm": 7.0}, "mean_interband_ε2_from_800_to_2500_nm": 23}, "ground_state": {"method": "r²SCAN", "program": "dft", "energy_above_hull_meV_per_atom": 89, "magnetic_order": "none"}, "notes_on_the_results": {"notes": ["The mean ε₁ first rises through zero at 1.28 eV, but with an ε₂ of 15 that is too damped to count as a plasmon. The lowest zero that is sharp, or has little loss, is the plasmon at 13.99 eV.", "Up to 8 eV, the mean ε₂ of the transitions between bands has a local peak of 26 at 1.7 eV. It is already over 1 at 0.3 eV, the lowest energy that is looked at, so no onset is given. A clear window, in which it stays under 1 just above the plasmon, is looked for only where the plasmon lies under 5 eV.", "The absorption of a small sphere of it in water has no strong, clear peak between 0.5 and 5 eV, but rises to 69 μm² per μm³ by 5 eV. The sphere's plasmon needs ε₁ near −3.5 and a small ε₂.", "The remaining notes are on the crystal's structure and ground state.", "Another structure of this formula, one from Alexandria in space group Immm, lies 71 meV per atom below the crystal."]}, "run_times": {"this_property": ["r²SCAN single point with independent-particle optics (11 atoms, 7×7×7 k-mesh, 158 bands, k·p interpolation between the k-points): 2.0 min on 4 vCPUs (Intel Xeon)."]}}